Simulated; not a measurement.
{"formula": "CsEuO2", "space_group": "P6_3/mmc", "property": "relaxed structure and formation energy", "method": {"name": "r²SCAN", "program": "dft", "known_error": "On oxides and halides in our tests, it missed measured formation enthalpies by 0.07 eV per atom and volumes by 1% on average. Its competing phases and elements may have used any of our builds. Put on one zero, their energies agreed within 0.13 meV per atom in nine of ten, but about one magnetic run in fifty ended in another state."}, "notes": ["A learned potential took the relaxation's first steps, and DFT finished it. No distortion of lower symmetry was looked for, except any that an order of spins or orbitals brings, so the crystal may be unstable against one.", "The hull is built from a list of measured and predicted phases of these elements, in the same method. Most of those were relaxed by a learned potential and then loosely by DFT, which in a few left the potential's cell as it was.", "The formation energy is relative to bcc Cs, distorted bcc Eu (antiferromagnetic in r²SCAN) and O₂ molecules.", "r²SCAN puts Eu's filled 4f levels too high, which narrows the gap of a compound of divalent Eu or closes it, and its volume can be 5% too small. It also binds trivalent Eu too weakly, by about 0.6 eV for each Eu atom beyond its usual error, in our test against measurement.", "Beside the open 4f shell of trivalent Ce, Eu or Yb, the gap in r²SCAN usually opens at the 4f levels, and was 4 to 8 times too narrow in our tests on five oxides.", "r²SCAN can choose the wrong magnetic order, or give one to a crystal that really has none."], "caution": "Some of these results are doubtful; see the notes after them.", "structure": {"cell": {"a": 3.626, "c": 13.587}, "sites": [["Cs", "2c", "1/3", "2/3", 0.25], ["Eu", "2a", 0, 0, 0], ["O", "4f", "1/3", "2/3", 0.5831]], "relaxed_in": "r²SCAN", "before_relaxation": {"source": "a calculated one, made by putting other elements into a structure from the Materials Project or the Crystallography Open Database and relaxing it with the learned potential PET-OMat", "space_group": "P6_3/mmc", "cell": {"a": 3.656, "c": 13.729}, "sites": [["Cs", "2c", "1/3", "2/3", 0.25], ["Eu", "2a", 0, 0, 0], ["O", "4f", "1/3", "2/3", 0.5839]]}}, "values": {"formation_energy_eV_per_atom": -2.463, "energy_above_hull_meV_per_atom": 0, "cohesive_energy_eV_per_atom": 4.6, "band_gap_eV": 0.23, "gap_is_direct": false, "least_direct_gap_eV": 0.57, "density_g_per_cm3": 6.8, "volume_Å3_per_atom": 19.34, "magnetic_order": "ferromagnetic", "kind_of_order_is_decided_in_this_method": false, "net_moment_μB_per_formula_unit": 6.0, "dimensions_of_bonding": 3, "is_polar": false, "nearest_neighbours_Å": {"Eu–O": 2.38, "Cs–O": 3.09}, "neighbours": {"Cs": "6 O at 3.09 Å [distorted CsO₆ trigonal prism]", "Eu": "6 O at 2.38 Å [EuO₆ octahedron, angles 81 to 99°]", "O": "3 Eu at 2.38 Å and 3 Cs at 3.09 Å"}, "shortest_distances_of_other_pairs_Å": {"Cs–Cs": 3.63, "Eu–Eu": 3.63, "Cs–Eu": 3.99}, "lowest_mixture_of_other_formulas": [{"formula": "Cs5EuO4", "space_group": "P2_1/c", "share_of_atoms": 0.5, "formation_energy_eV_per_atom": -1.633, "structure_is_by_analogy": true}, {"formula": "Eu2O3", "space_group": "Ia-3", "share_of_atoms": 0.5, "formation_energy_eV_per_atom": -3.137}], "energy_above_that_mixture_meV_per_atom": -78}, "notes_on_the_results": {"notes": ["Through its 6 O, Eu shares edges with 6 Eu. That count leaves out Cs.", "Another structure of this formula, one built by analogy in space group R-3m, lies 4 meV per atom above the crystal, which counts as a tie, and has nearly the same volume.", "The relaxed crystal is itself among the listed phases, one built by analogy with a form of CsSmO₂.", "Its Eu has a moment of about 6 μB, which marks it as trivalent, or nearly so. The real trivalent ion has no moment in its ground state, since its orbital moment, which is left out here, cancels its spin. r²SCAN also puts its one empty majority-spin 4f level at or just above the Fermi level, which closes any real gap or makes it far too narrow.", "The magnetic order is undecided, since the lowest states are too close to rank with confidence.", "The band gap is indirect, from Γ to K. Both edges of the gap belong to the majority spin. The least direct gap within one spin lies at Γ."]}, "run_times": {"relaxation_and_ground_state": ["The learned potential PET-OMat, first guess at the structure, which DFT may not use (8 atoms): 7 s on 4 vCPUs (AMD EPYC).", "r²SCAN single point, 11 runs (spin-polarised): from 4 s (8 atoms, 98 k-points, light settings) to 34 s (16 atoms, 48 k-points, light settings) on 4 vCPUs, summing to 2.3 min.", "r²SCAN single point, 4 runs (spin-polarised): from 15 s (16 atoms, 200 k-points) to 19 s (32 atoms, 24 k-points, light settings) on 16 vCPUs, summing to 67 s.", "r²SCAN relaxation (8 atoms, 192 k-points, spin-polarised, 4 steps): 9 s on 16 vCPUs (AMD EPYC).", "r²SCAN single point with band energies (8 atoms, 400 k-points, bands at 91 k-points, spin-polarised): 10 s on 16 vCPUs (AMD EPYC).", "r²SCAN single point with band energies (8 atoms, 400 k-points, bands at 6 k-points, spin-polarised): 17 s on 4 vCPUs (Intel Xeon).", "Together these used 34 vCPU-minutes."]}}